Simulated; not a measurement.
{"formula": "Ba2YGaTe5", "space_group": "Cmc2_1", "property": "Seebeck coefficient against doping and temperature", "of": {"carriers": "electrons"}, "method": {"name": "Boltzmann equation at a constant relaxation time, on r²SCAN's bands with spin–orbit coupling and without rVV10", "program": "The DFT code and BoltzTraP2 26.3.1", "known_error": "In our tests on 18 doped crystals with gaps under 1 eV in r²SCAN, it missed 76 measured coefficients by 24 μV/K in the median, and nine in ten by under 100. Our checks add no k-points between the lines that a note describes, so a value can occasionally be off by several times what they show, above all where many bands cross near an edge, as in a supercell."}, "notes": ["The undoped values hang on the gap, and the coefficient above all on the assumption that electrons and holes have the same relaxation time. At 300 K they hold only for a perfect crystal, since a real one's defects can outnumber so few carriers.", "Each mass is that of one parabolic band with as many electrons and the same conductivity or Seebeck coefficient. Those are of the electrons alone, and count the undoped crystal's own among them.", "While one sign of carrier conducts, the coefficient depends on how the relaxation time changes with energy, and not on its length. The second set of values has scattering in proportion to the density of states, which in doped crystals missed measurements by more, nearly always falling short, and sometimes had the wrong sign.", "Doping only moves the Fermi level in the static crystal's bands, which is crude at 10²¹ per cm³. Phonon drag and polarons are left out, and whether the crystal can be so doped or so heated isn't calculated.", "The remaining notes are on the crystal's structure and ground state.", "Without spin–orbit coupling, a narrow gap in r²SCAN+rVV10 of a compound of Sb, Te, Hg or Tl can be too wide as well as too narrow.", "With spin–orbit coupling a gap in r²SCAN+rVV10 is usually too narrow, so it needn't be nearer the real one than the gap without."], "caution": "Some of these results are doubtful; see the notes after them.", "structure": {"cell": {"a": 4.467, "b": 20.16, "c": 14.149}, "sites": [["Ba", "4a", 0, 0.1215, 0], ["Ba", "4a", 0, 0.1268, 0.3612], ["Y", "4a", 0, 0.204, 0.6625], ["Ga", "4a", 0, 0.4405, 0.2609], ["Te", "4a", 0, 0.0439, 0.653], ["Te", "4a", 0, 0.2969, 0.0175], ["Te", "4a", 0, 0.3126, 0.3168], ["Te", "4a", 0, 0.3518, 0.6795], ["Te", "4a", 0, 0.4984, 0.9207]], "relaxed_in": "r²SCAN+rVV10", "starting_structure": "a measured one from the Crystallography Open Database"}, "values": {"net_doping_per_cm3": [1e+18, 1e+19, 1e+20, 1e+21], "seebeck_coefficient_microvolt_per_K": {"300 K": [-352, -175, -67, null], "600 K": [-442, -276, -117, null], "900 K": [-231, -310, -155, null]}, "seebeck_coefficient_with_scattering_by_density_of_states_microvolt_per_K": {"300 K": [-281, -103, -39, null], "600 K": [-372, -195, -71, null], "900 K": [-281, -248, -102, null]}, "seebeck_coefficient_by_axis_microvolt_per_K": {"a": {"300 K": [-364, -187, -73, null], "600 K": [-468, -290, -126, null], "900 K": [-341, -334, -166, null]}, "b": {"300 K": [-304, -118, 41, null], "600 K": [-191, -179, 2, null], "900 K": [364, -14, -52, null]}, "c": {"300 K": [-340, -164, -56, null], "600 K": [-428, -258, -97, null], "900 K": [-227, -287, -125, null]}}, "conductivity_over_relaxation_time_1e18_per_ohm_m_s": {"300 K": [0.1, 0.99, 7.7, null], "600 K": [0.093, 0.86, 7.3, null], "900 K": [0.28, 0.81, 6.8, null]}, "conductivity_over_relaxation_time_by_axis_1e18_per_ohm_m_s": {"a": {"300 K": [0.18, 1.8, 16, null], "600 K": [0.18, 1.7, 16, null], "900 K": [0.52, 1.7, 15, null]}, "b": {"300 K": [0.024, 0.19, 0.34, null], "600 K": [0.015, 0.1, 0.31, null], "900 K": [0.095, 0.083, 0.26, null]}, "c": {"300 K": [0.11, 0.97, 6.4, null], "600 K": [0.085, 0.76, 5.7, null], "900 K": [0.23, 0.66, 5.0, null]}}, "undoped_seebeck_coefficient_microvolt_per_K": {"300 K": -342, "600 K": -217, "900 K": -172}, "undoped_seebeck_coefficient_with_scattering_by_density_of_states_microvolt_per_K": {"300 K": -591, "600 K": -346, "900 K": -263}, "undoped_seebeck_coefficient_by_axis_microvolt_per_K": {"a": {"300 K": -644, "600 K": -404, "900 K": -310}, "b": {"300 K": 578, "600 K": 442, "900 K": 397}, "c": {"300 K": -551, "600 K": -261, "900 K": -173}}, "undoped_conductivity_over_relaxation_time_1e18_per_ohm_m_s": {"300 K": 7.5e-05, "600 K": 0.027, "900 K": 0.25}, "undoped_conductivity_over_relaxation_time_by_axis_1e18_per_ohm_m_s": {"a": {"300 K": 0.00011, "600 K": 0.044, "900 K": 0.45}, "b": {"300 K": 5.1e-05, "600 K": 0.014, "900 K": 0.11}, "c": {"300 K": 6.6e-05, "600 K": 0.023, "900 K": 0.2}}, "undoped_carriers_of_each_sign_per_cm3": {"300 K": 480000000000000.0, "600 K": 2.1e+17, "900 K": 2.3e+18}, "fermi_level_above_the_conduction_band_bottom_eV": {"300 K": [-0.04, 0.04, 0.17, null], "600 K": [-0.14, -0.02, 0.16, null], "900 K": [-0.19, -0.09, 0.13, null]}, "conductivity_mass_in_electron_masses": {"300 K": [0.27, 0.28, 0.37, null], "600 K": [0.32, 0.33, 0.39, null], "900 K": [0.37, 0.37, 0.42, null]}, "seebeck_mass_in_electron_masses": {"300 K": [0.33, 0.36, 0.49, null], "600 K": [0.41, 0.42, 0.47, null], "900 K": [0.44, 0.44, 0.46, null]}, "highest_power_factor_over_relaxation_time_1e10_W_per_m_K2_s": {"300 K": 3.8, "600 K": 10, "900 K": 16}, "doping_at_that_power_factor_per_cm3": {"300 K": 5e+19, "600 K": 7e+19, "900 K": 1e+20}, "seebeck_coefficient_at_that_power_factor_microvolt_per_K": {"300 K": -92, "600 K": -140, "900 K": -155}, "with_a_coefficient_of_at_least_100_microvolt_per_K": {"highest_power_factor_over_relaxation_time_1e10_W_per_m_K2_s": {"300 K": 3.8}, "doping_at_that_power_factor_per_cm3": {"300 K": 4e+19}, "seebeck_coefficient_at_that_power_factor_microvolt_per_K": {"300 K": -101}}, "gap_of_these_bands_eV": 0.49}, "ground_state": {"method": "r²SCAN+rVV10", "program": "dft", "energy_above_hull_meV_per_atom": 0, "magnetic_order": "none"}, "notes_on_the_results": {"notes": ["The undoped crystal's own electrons and holes change the coefficient by 10 μV/K or more up to 10¹⁸ per cm³ at 600 K and up to 10¹⁹ at 900 K, and the second set's often at heavier doping and lower temperature too. Those values hang on the gap, and on giving electrons and holes the same relaxation time. r²SCAN usually makes a gap too narrow. HSE06 gives these bands a gap of 0.82 eV.", "The bands have a gap of 0.49 eV, against a gap of 0.72 eV without spin–orbit coupling.", "The sums count the calculated bands' states within 1.2 eV of the band edges, with BoltzTraP2's limit on the Fermi function's argument (fd._FD_XMAX) set to 60. For the second set, our script finds the mean squared velocity at each energy in bins of 0.005 meV, on up to eight randomly shifted k-meshes.", "BoltzTraP2 interpolated the bands from 163 k-points that symmetry leaves distinct, and misses further points near the edges by about 3 meV. The crystal's lattice planes lie up to 14.1 Å apart, so each k-point near a band edge was put on a line of 12 across the zone, at right angles to those planes. As a check, the sums were repeated with lines of half as many, and with a Fourier series that is smoother from one line to the next, each time with other random shifts. That changes the given tables of Seebeck coefficients and conductivities by 3% or less, with a coefficient's size taken as at least 86 μV/K and at most 500.", "A null Seebeck coefficient at one doping is where the Fermi level would lie over 0.5 eV beyond the gap, which wasn't calculated.", "The values without an axis are for grains of all orientations side by side. It can conduct under 5% as well along b as it does at best, so the coefficient there is of little use, and a few carriers of the other sign can set it.", "The highest power factor is sought among the dopings of 10¹⁷ to 10²¹ per cm³ that give the coefficient the carriers' own sign, and leave the Fermi level within 0.5 eV of the gap. At 300 K its coefficient is under 100 μV/K in size, so the carriers' own conduction of heat would leave a poor thermoelectric."]}, "run_times": {"this_property": ["r²SCAN single point (18 atoms, 20 k-points): 29 s on 4 vCPUs (AMD EPYC).", "r²SCAN single point (18 atoms, 81 k-points): 22 s on 16 vCPUs (AMD EPYC).", "r²SCAN single point with band energies, 2 runs (18 atoms, 40 k-points): 23 s (bands at 16 k-points) and 54 s (bands at 66 k-points) on 16 vCPUs (AMD EPYC).", "r²SCAN+SOC single point with band energies, 3 runs (18 atoms, 40 k-points): from 70 s (bands at 48 k-points) to 3.8 min (bands at 20 k-points) on 16 vCPUs, summing to 6.3 min.", "r²SCAN+SOC single point with band energies (18 atoms, 40 k-points, bands at 76 k-points): 7.9 min on 16 vCPUs (Intel Xeon).", "BoltzTraP2, band interpolation and Boltzmann transport, 3 runs (18 atoms, 28 bands): from 10 s to 14 s (both of those: 163 irreducible k-points) on 4 vCPUs (AMD EPYC), summing to 36 s.", "Together these used 4.3 vCPU-hours."]}}